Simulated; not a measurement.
{"title": "The residual resistivity of amorphous Ti48W12N40", "composition, at.%": {"Ti": 47.9, "W": 12.1, "N": 40.0}, "series": ["The residual resistivity of amorphous Ti–W–N with Ti:W about 4:1", "The residual resistivity of amorphous Ti–W–N with about 40 at.% N"], "method": "The Kubo–Greenwood formula, summed by our own script on the levels and velocities of plane-wave PAW DFT in VASP 6.6.1, in r²SCAN, PBEsol and LDA, all on structures that PBEsol relaxed at 520 eV on 2×2×2 k-points. Each method has one self-consistent run on each cell, on 8 other inequivalent k-points, at 400 eV, with a Gaussian smearing of 0.1 eV and the PBE PAW datasets N, Ti_pv and W. The runs have no spin, and no moments were tried. A periodic cell conducts perfectly by itself, so each one's conductivity, as a mean over directions, was summed with an added scattering rate η of 0.1 to 0.5 eV (a Lorentzian's half width), and fitted to 1/(ρ + aη) + cη. The result is the cells' mean ρ, and the extrapolation is our own. The atoms are at rest, so it leaves out phonons, as well as grain boundaries, surfaces, spin–orbit coupling and localisation beyond the cell.", "structures found by": "Three glasses of 140 atoms in a cube were quenched on the learned potential PET-MAD-XS, which has no spin, with every mass set to 40 u. Each random packing was held at 4200 K for 4 ps, cooled to 1260 K at a fixed volume, in 5 or 20 ps, and then further at zero pressure. The learned potential PET-MAD relaxed its atoms, and PBEsol then relaxed those and its volume. That is a far faster quench than any real one, and a deposited film may be less dense, differently ordered, partly crystalline or of several phases.", "our tests": "We haven't tested the size of the glass's cell, or the speed of its quench.", "lab check": "This method missed its lab check on glasses. r²SCAN (or PBEsol, for one with moments) was off by a factor of 1.5 on average, where our limit for passing is 1.35, against the measured resistivities of 14 amorphous alloys of transition metals with Si, Al or N. It was too low for 12 of them, and sevenfold too low for the richest in Si. It also put two of Ti with Si in the wrong order, among three pairs that differ only in composition. All were of two elements, only one had N, and none had Cu, Ru, Rh, Ir, B, C, O or two transition metals.", "results": {"r²SCAN": {"the residual resistivity, in µΩ·cm": 231, "the same from each cell alone, µΩ·cm": [232, 218, 245], "the same from η of 0.2 to 0.6 eV, µΩ·cm": 227, "states at the Fermi level, per eV and atom": 0.46}, "PBEsol": {"the residual resistivity, in µΩ·cm": 215, "the same from each cell alone, µΩ·cm": [215, 208, 223], "the same from η of 0.2 to 0.6 eV, µΩ·cm": 212, "states at the Fermi level, per eV and atom": 0.51}, "LDA": {"the residual resistivity, in µΩ·cm": 213, "the same from each cell alone, µΩ·cm": [211, 207, 220], "the same from η of 0.2 to 0.6 eV, µΩ·cm": 209, "states at the Fermi level, per eV and atom": 0.52}}, "the methods' range, as % of their mean": 8, "each element's rough share of the states at the Fermi level within the atoms' spheres, in r²SCAN, %": {"Ti": 75, "W": 19, "N": 6}, "the relaxed cells, in PBEsol": {"density, g/cm³": 7.23, "shortest and typical distance from an atom of the first element to the nearest of the second, Å": {"W–W": [2.49, 2.67], "W–N": [1.92, 2.03], "W–Ti": [2.49, 2.7], "N–N": [2.42, 2.73], "N–Ti": [1.89, 1.99], "Ti–Ti": [2.46, 2.73]}}, "the first cell": {"vectors, Å": [[11.746, 0.0, 0.0], [0.0, 11.746, 0.0], [0.0, 0.0, 11.746]], "atoms, Å": [["N", 0.78, 1.61, 3.0], ["N", 5.95, 4.29, 10.44], ["N", 0.13, 0.03, 6.64], ["N", 4.99, 11.2, 10.14], ["N", 2.01, 10.75, 3.13], ["N", 6.46, 5.93, 2.35], ["N", 5.88, 7.46, 11.5], ["N", 6.73, 8.3, 3.9], ["N", 6.67, 0.58, 0.35], ["N", 11.66, 4.26, 3.34], ["N", 7.45, 9.63, 9.17], ["N", 2.62, 0.3, 11.4], ["N", 6.08, 3.39, 6.5], ["N", 4.62, 8.28, 8.98], ["N", 10.42, 9.2, 2.56], ["N", 5.7, 0.26, 4.08], ["N", 4.64, 2.43, 9.3], ["N", 1.25, 7.35, 5.0], ["N", 0.3, 11.43, 0.81], ["N", 8.68, 5.45, 5.8], ["N", 10.24, 2.24, 1.36], ["N", 8.17, 7.8, 7.13], ["N", 8.09, 8.34, 1.2], ["N", 9.95, 2.19, 7.73], ["N", 4.0, 11.12, 7.57], ["N", 9.71, 8.79, 5.11], ["N", 9.84, 6.82, 2.96], ["N", 1.71, 9.5, 6.68], ["N", 3.08, 8.75, 0.03], ["N", 0.33, 3.45, 6.24], ["N", 2.54, 0.53, 5.28], ["N", 8.78, 4.24, 2.32], ["N", 7.29, 2.26, 3.97], ["N", 9.31, 11.35, 1.14], ["N", 9.17, 2.5, 10.69], ["N", 4.98, 6.27, 4.94], ["N", 5.61, 9.02, 6.42], ["N", 5.39, 9.86, 1.36], ["N", 6.48, 0.69, 6.67], ["N", 0.08, 9.02, 0.24], ["N", 3.94, 1.21, 1.84], ["N", 5.98, 6.11, 8.0], ["N", 9.91, 5.96, 0.46], ["N", 3.8, 2.7, 4.34], ["N", 4.13, 9.98, 4.15], ["N", 8.03, 10.54, 3.53], ["N", 9.34, 4.8, 8.67], ["N", 1.31, 9.81, 9.54], ["N", 9.68, 8.45, 10.54], ["N", 9.77, 10.71, 7.74], ["N", 10.78, 0.15, 10.19], ["N", 11.12, 8.02, 7.78], ["N", 2.5, 4.59, 5.55], ["N", 1.52, 0.65, 8.77], ["N", 10.12, 0.85, 4.2], ["N", 6.0, 3.08, 1.37], ["Ti", 3.73, 9.13, 7.29], ["Ti", 6.33, 1.34, 2.3], ["Ti", 11.73, 11.03, 8.73], ["Ti", 2.07, 11.44, 6.91], ["Ti", 0.51, 5.35, 5.17], ["Ti", 10.19, 7.97, 0.81], ["Ti", 6.92, 11.21, 10.27], ["Ti", 8.62, 1.24, 0.41], ["Ti", 6.18, 7.91, 1.77], ["Ti", 3.04, 6.48, 5.46], ["Ti", 9.98, 0.55, 6.43], ["Ti", 9.86, 7.16, 6.25], ["Ti", 0.79, 1.01, 10.71], ["Ti", 1.68, 10.2, 11.53], ["Ti", 6.22, 6.22, 10.03], ["Ti", 2.21, 4.28, 3.55], ["Ti", 10.48, 10.55, 11.54], ["Ti", 3.89, 4.28, 10.24], ["Ti", 7.95, 5.83, 7.69], ["Ti", 7.63, 9.05, 5.63], ["Ti", 5.84, 2.34, 11.21], ["Ti", 2.19, 9.31, 4.69], ["Ti", 4.25, 3.13, 2.47], ["Ti", 0.28, 1.94, 7.59], ["Ti", 0.51, 9.74, 2.21], ["Ti", 9.22, 6.21, 10.33], ["Ti", 4.61, 4.36, 5.4], ["Ti", 7.72, 8.51, 10.94], ["Ti", 0.39, 3.02, 1.57], ["Ti", 7.78, 2.14, 7.41], ["Ti", 9.31, 0.98, 9.3], ["Ti", 2.24, 2.47, 5.61], ["Ti", 11.32, 9.75, 6.38], ["Ti", 6.04, 10.24, 3.28], ["Ti", 11.45, 2.66, 4.45], ["Ti", 4.93, 8.27, 4.71], ["Ti", 8.6, 8.54, 3.13], ["Ti", 10.83, 0.56, 2.09], ["Ti", 9.28, 8.85, 8.53], ["Ti", 3.11, 11.19, 9.5], ["Ti", 5.63, 1.97, 5.12], ["Ti", 7.48, 10.47, 1.08], ["Ti", 2.81, 2.18, 8.68], ["Ti", 6.88, 4.02, 2.93], ["Ti", 5.25, 10.97, 5.95], ["Ti", 11.62, 8.27, 9.93], ["Ti", 8.39, 6.11, 1.75], ["Ti", 1.9, 0.48, 1.72], ["Ti", 9.07, 2.44, 3.08], ["Ti", 9.57, 3.89, 0.48], ["Ti", 7.71, 0.37, 4.78], ["Ti", 3.45, 9.38, 2.09], ["Ti", 0.7, 0.14, 4.45], ["Ti", 10.18, 4.11, 6.81], ["Ti", 7.68, 3.76, 5.4], ["Ti", 5.26, 0.7, 8.42], ["Ti", 6.4, 8.25, 8.04], ["Ti", 5.72, 4.89, 0.67], ["Ti", 11.53, 5.82, 2.17], ["Ti", 4.58, 11.66, 0.44], ["Ti", 5.63, 3.97, 8.27], ["Ti", 6.89, 6.31, 4.38], ["Ti", 1.79, 4.53, 7.47], ["Ti", 3.93, 6.89, 0.17], ["Ti", 3.66, 0.22, 3.73], ["Ti", 10.45, 3.4, 9.49], ["Ti", 5.0, 9.27, 11.11], ["W", 10.03, 10.53, 4.06], ["W", 7.86, 3.92, 9.96], ["W", 1.41, 7.52, 0.53], ["W", 4.4, 5.92, 2.87], ["W", 1.89, 6.08, 9.78], ["W", 9.69, 5.06, 4.07], ["W", 2.07, 7.06, 3.01], ["W", 3.97, 6.4, 8.25], ["W", 2.43, 4.88, 0.82], ["W", 11.17, 6.03, 8.49], ["W", 11.7, 5.49, 11.33], ["W", 2.77, 8.46, 9.72], ["W", 2.98, 2.33, 0.18], ["W", 1.36, 7.54, 7.25], ["W", 11.27, 7.88, 4.02], ["W", 7.76, 11.12, 7.66], ["W", 1.24, 3.62, 10.13]]}, "notes_on_the_results": {"doubts": ["A glass began to crystallise in its first quench, and was cooled again faster."]}, "run_times": ["melting and quenching, on the learned potential PET-MAD-XS, 3 runs (140 atoms): 1,619 to 1,952 s each on 4 vCPUs (AMD EPYC).", "relaxations with the learned potential PET-MAD, and not DFT, 3 runs (140 atoms): 19 to 27 s each on 4 vCPUs (Intel Xeon).", "PBEsol relaxation, in VASP, 6 runs (140 atoms): 1,706 to 5,736 s each on 32 vCPUs (AMD EPYC, Intel Xeon).", "r²SCAN single point with optical matrix elements, in VASP, 3 runs (140 atoms): 794 to 1,286 s each on 32 vCPUs (AMD EPYC).", "PBEsol single point with optical matrix elements, in VASP, 3 runs (140 atoms): 1,031 to 2,507 s each on 32 vCPUs (AMD EPYC, Intel Xeon).", "LDA single point with optical matrix elements, in VASP, 3 runs (140 atoms): 634 to 1,240 s each on 32 vCPUs (AMD EPYC, Intel Xeon)."]}